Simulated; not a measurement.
{"material": "amorphous SiO₂/largely crystalline HfO₂ with an oxide layer of 75% Nb and 25% Sr", "family": "dipole layers between amorphous silica and largely crystalline hafnia", "design": {"dopant": "Sr", "codopant": "Nb", "share": 75}, "added_cations_1e14_per_cm2": {"Nb": 5.44, "Sr": 1.81}, "method": "Learned potentials made this structure. NEP89 quenched the two films, and PET-MAD relaxed them, and then, with every mass set to 25 u, melted the middle of the stack at 5000 K, held it at 3200 K for 4.5 ps, cooled it to 1400 K in 9 ps and then to 100 K, and relaxed it. r²SCAN at 500 eV (PAW, Γ point, dipole correction) then relaxed it for up to 12 steps, towards 0.12 eV/Å. Atoms tagged 0 stayed where the potentials put them, and those tagged 2 moved as one body. The undoped stacks' and crystalline oxides' values were calculated beforehand in the DFT code, with the same PAW files. A threshold shift is the vacuum step of a blank, which is the same stack with a layer of HfO₂, less this stack's.", "check_against_measurements": "This method missed its check: for six elements, differences between mean shifts were 0.32 V off, where 0.25 was allowed and predicting no change gives 0.44. That supports a large change's direction, and not its size. The other quantities are unchecked. No measured shift was compared for Nb. Measured with Sr alone, in other stacks: the most negative of five caps of unknown dose (Kirsch et al., Applied Physics Letters, 2008), whose shifts were 0.25 to 0.6 V in size (Sivasubramani et al., VLSI Symposium 2007).", "limits": "There is no silicon channel, gate metal or fixed charge, and the layer was put at the interface by hand. The potentials have no explicit long-range electrostatics. PET-MAD's energies favour large dipoles more than r²SCAN's do, so it probably exaggerates differences between layers. The slab's free faces can set its gap. The melt's height is fixed by an assumed volume for each oxide, which the added thickness mostly repeats.", "note": "This is one small glass. Its step scatters from glass to glass by 0.6 to 1.2 V, depending on the layer, so only the mean of many is a prediction. A state's shares are as the DFT code divides it among the atoms, and another division would give other shares.", "zero_of_the_shifts": "The blank only adds HfO₂ to HfO₂, which should shift nothing, yet its vacuum step lies 0.26 ± 0.05 V from that of the stack with no layer, for an unknown cause. So the zero of these shifts is unsure by about that much, and those from the blank were mostly more negative than the measured ones.", "threshold_shift_of_all_cells_V": {"mean": -0.516, "standard_error": 0.071, "cells": 128, "mean_from_the_stack_with_no_layer": -0.252}, "r2SCAN": {"vacuum_step_hafnia_less_silica_eV": -0.037, "slab_gap_eV": 2.853, "highest_filled_state_shares": {"O": 0.95, "Si": 0.0, "Hf": 0.05, "Sr": 0.0, "Nb": 0.0}, "lowest_empty_state_shares": {"O": 0.33, "Si": 0.0, "Hf": 0.03, "Sr": 0.0, "Nb": 0.64}, "threshold_shift_V": -0.737, "largest_force_left_eV_per_angstrom": 0.074, "dopants": {"Nb": {"effective_coordination_number": 4.37, "oxygen_bond_angstrom": 1.894, "share_of_its_oxygens_on_Si": 0.2, "share_of_its_oxygens_on_Hf": 0.68}, "Sr": {"effective_coordination_number": 4.78, "oxygen_bond_angstrom": 2.547, "share_of_its_oxygens_on_Si": 0.45, "share_of_its_oxygens_on_Hf": 0.55}}, "Si_O_Si_bridges": 44, "oxygens_on_one_Si": 8, "O_O_bonds": 0}, "structure_from_the_learned_potentials": {"cell_angstrom": [10.5, 10.5, 30.0], "elements": "O O O O O O Si O O O O Si O Si O O O O O O Si Si O O O Si O O Si Si O O Si O O O Si Si O O O Si O Si O Si O O O O O Si Si Si O O Si Si O Si O Si O Si O O O Si O O O Si O O O Hf O O O Hf Hf Hf O O O Hf Hf O O O O O O O O O O O Hf O O Hf O Hf O Hf O O Hf Hf O O Hf O O Hf Hf Hf O O O O O Hf Hf Hf O O O O O O Hf O O O Hf Hf O O Hf Hf O O Sr Nb O O Nb O O Nb O Nb O O O Nb Nb O O O O O O O O Sr O", "tags": "1000110101101101010001000110101111010011010010111001100011011011001000101211222212112122121222211111122121122121211221122221211112122112111222121111111111111111111111111", "positions_angstrom": [[2.476, 4.953, 12.543], [0.661, 9.747, 8.356], [6.392, 0.08, 6.091], [7.056, 6.276, 7.981], [9.462, 1.472, 11.961], [7.3, 7.793, 10.388], [3.548, 4.322, 8.603], [1.412, 1.556, 12.954], [1.014, 5.761, 5.733], [2.683, 9.541, 11.214], [7.789, 1.859, 16.964], [2.032, 4.522, 6.032], [4.531, 1.165, 11.189], [6.724, 9.231, 10.081], [0.21, 8.219, 6.238], [8.606, 2.03, 9.608], [8.786, 9.761, 7.081], [3.936, 5.254, 9.901], [6.623, 9.384, 8.506], [3.448, 2.837, 9.25], [7.683, 5.137, 8.912], [3.974, 10.301, 10.668], [4.848, 4.446, 7.634], [6.923, 8.059, 6.156], [3.56, 4.6, 5.38], [0.548, 6.919, 9.625], [6.47, 4.523, 9.824], [0.083, 6.417, 8.145], [1.559, 9.699, 9.755], [8.781, 2.547, 8.105], [9.949, 7.705, 10.567], [5.547, 6.086, 11.922], [0.997, 1.123, 14.444], [1.748, 8.024, 9.648], [0.452, 0.403, 5.978], [0.93, 3.074, 10.972], [10.4, 6.648, 6.534], [6.131, 1.59, 6.659], [1.054, 5.614, 10.441], [1.637, 6.566, 14.505], [1.228, 3.154, 5.583], [1.126, 4.537, 11.629], [7.602, 1.926, 7.218], [0.953, 1.858, 6.544], [8.234, 6.687, 12.484], [5.069, 4.354, 6.027], [8.708, 5.623, 10.065], [5.158, 9.223, 10.564], [6.958, 2.151, 11.703], [2.431, 1.623, 7.154], [10.278, 2.245, 7.598], [0.53, 1.61, 11.584], [8.152, 1.374, 11.012], [3.51, 1.493, 8.346], [5.62, 2.829, 5.707], [5.017, 1.381, 7.812], [8.548, 6.967, 10.951], [5.406, 2.152, 12.213], [8.871, 6.285, 6.048], [5.267, 4.885, 10.879], [0.789, 0.434, 10.514], [7.275, 6.494, 6.389], [2.092, 10.164, 18.23], [1.514, 5.066, 13.942], [2.263, 4.556, 7.644], [8.531, 4.134, 7.974], [7.652, 10.346, 10.766], [10.399, 9.663, 6.911], [6.222, 5.468, 5.634], [3.064, 0.186, 9.155], [0.339, 3.159, 17.313], [7.186, 9.444, 6.97], [0.188, 4.707, 12.987], [4.003, 10.215, 24.607], [9.218, 4.845, 19.274], [7.375, 5.673, 19.246], [9.239, 2.569, 22.606], [7.499, 7.775, 24.562], [7.505, 10.218, 24.61], [5.75, 3.816, 24.19], [5.698, 2.697, 20.514], [7.502, 1.158, 23.085], [10.1, 1.835, 14.901], [2.223, 4.818, 17.954], [4.0, 2.522, 24.557], [0.233, 0.092, 19.444], [4.005, 6.402, 23.084], [9.252, 0.038, 22.796], [0.489, 1.466, 20.924], [3.999, 4.966, 24.615], [0.255, 8.341, 16.515], [2.245, 2.562, 22.605], [0.505, 4.962, 24.62], [9.247, 7.816, 22.604], [5.754, 0.039, 22.793], [7.499, 1.43, 20.858], [6.112, 5.044, 14.49], [0.757, 3.826, 20.31], [2.488, 2.811, 20.521], [9.289, 1.826, 18.97], [7.26, 3.944, 20.378], [5.754, 9.068, 24.182], [5.748, 2.566, 22.602], [2.388, 3.136, 16.902], [7.5, 4.967, 24.619], [7.578, 0.478, 18.894], [5.649, 1.58, 18.806], [0.495, 2.52, 24.56], [9.249, 3.817, 24.194], [2.009, 6.582, 16.597], [5.754, 5.287, 22.8], [3.982, 1.287, 20.911], [7.502, 6.406, 23.09], [4.104, 3.889, 20.45], [1.71, 7.2, 18.559], [2.256, 9.064, 24.183], [0.506, 6.4, 23.087], [5.511, 7.96, 20.566], [8.984, 9.763, 19.467], [2.261, 7.811, 22.598], [7.494, 2.524, 24.563], [4.009, 7.773, 24.555], [9.253, 5.29, 22.808], [2.193, 7.83, 20.475], [4.002, 1.153, 23.082], [0.62, 5.441, 19.121], [0.744, 6.41, 20.87], [3.971, 6.731, 20.992], [6.134, 9.583, 19.43], [0.51, 7.77, 24.554], [4.692, 9.812, 17.232], [2.254, 5.284, 22.797], [9.253, 9.069, 24.188], [10.471, 5.803, 16.934], [7.185, 6.718, 20.906], [0.503, 10.211, 24.613], [9.255, 3.046, 20.513], [4.045, 0.221, 19.019], [2.784, 2.029, 18.642], [2.25, 0.036, 22.794], [0.501, 1.152, 23.087], [2.251, 3.816, 24.19], [0.974, 9.303, 20.637], [5.755, 7.815, 22.598], [5.737, 1.189, 15.847], [6.056, 8.477, 17.392], [3.89, 6.014, 16.352], [7.406, 9.705, 17.081], [6.76, 6.717, 13.732], [5.251, 1.695, 13.695], [4.431, 3.296, 16.38], [1.593, 9.762, 16.403], [10.353, 0.256, 17.232], [5.348, 4.939, 16.22], [1.88, 4.094, 15.155], [5.689, 8.096, 13.524], [8.228, 7.176, 18.015], [9.623, 1.899, 16.763], [9.293, 7.174, 16.529], [0.901, 10.019, 14.565], [2.782, 8.436, 16.102], [6.562, 4.763, 17.587], [2.077, 1.289, 15.733], [3.786, 9.131, 20.175], [5.717, 7.066, 18.738], [8.414, 6.932, 14.952], [6.119, 7.292, 15.985], [3.499, 7.379, 12.41], [4.873, 3.603, 11.761]]}, "structure_after_r2SCAN": {"cell_angstrom": [10.5, 10.5, 30.0], "elements": "O O O O O O Si O O O O Si O Si O O O O O O Si Si O O O Si O O Si Si O O Si O O O Si Si O O O Si O Si O Si O O O O O Si Si Si O O Si Si O Si O Si O Si O O O Si O O O Si O O O Hf O O O Hf Hf Hf O O O Hf Hf O O O O O O O O O O O Hf O O Hf O Hf O Hf O O Hf Hf O O Hf O O Hf Hf Hf O O O O O Hf Hf Hf O O O O O O Hf O O O Hf Hf O O Hf Hf O O Sr Nb O O Nb O O Nb O Nb O O O Nb Nb O O O O O O O O Sr O", "tags": "1000110101101101010001000110101111010011010010111001100011011011001000101211222212112122121222211111122121122121211221122221211112122112111222121111111111111111111111111", "positions_angstrom": [[2.346, 4.804, 12.526], [0.661, 9.747, 8.356], [6.392, 0.08, 6.091], [7.056, 6.276, 7.981], [9.41, 1.44, 11.951], [7.32, 7.792, 10.379], [3.548, 4.322, 8.603], [1.347, 1.474, 12.921], [1.014, 5.761, 5.733], [2.679, 9.518, 11.196], [7.564, 1.609, 16.819], [2.032, 4.522, 6.032], [4.53, 1.142, 11.141], [6.71, 9.216, 10.081], [0.21, 8.219, 6.238], [8.591, 2.022, 9.601], [8.786, 9.761, 7.081], [3.905, 5.276, 9.874], [6.623, 9.384, 8.506], [3.448, 2.837, 9.25], [7.683, 5.137, 8.912], [3.969, 10.274, 10.643], [4.848, 4.446, 7.634], [6.923, 8.059, 6.156], [3.56, 4.6, 5.38], [0.517, 6.873, 9.648], [6.451, 4.556, 9.827], [0.083, 6.417, 8.145], [1.542, 9.654, 9.763], [8.781, 2.547, 8.105], [9.947, 7.632, 10.643], [5.425, 6.101, 11.905], [0.849, 0.96, 14.364], [1.707, 7.988, 9.664], [0.452, 0.403, 5.978], [0.899, 2.96, 10.866], [10.4, 6.648, 6.534], [6.131, 1.59, 6.659], [1.039, 5.532, 10.384], [1.368, 6.405, 14.404], [1.228, 3.154, 5.583], [1.05, 4.42, 11.542], [7.602, 1.926, 7.218], [0.953, 1.858, 6.544], [8.105, 6.605, 12.485], [5.069, 4.354, 6.027], [8.708, 5.61, 10.06], [5.141, 9.193, 10.526], [6.919, 2.185, 11.666], [2.431, 1.623, 7.154], [10.278, 2.245, 7.598], [0.472, 1.539, 11.554], [8.107, 1.377, 11.002], [3.51, 1.493, 8.346], [5.62, 2.829, 5.707], [5.017, 1.381, 7.812], [8.516, 6.925, 10.992], [5.365, 2.159, 12.166], [8.871, 6.285, 6.048], [5.22, 4.898, 10.858], [0.712, 0.325, 10.532], [7.275, 6.494, 6.389], [1.877, 9.898, 18.1], [1.294, 4.898, 13.862], [2.263, 4.556, 7.644], [8.531, 4.134, 7.974], [7.599, 10.353, 10.772], [10.399, 9.663, 6.911], [6.222, 5.468, 5.634], [3.064, 0.186, 9.155], [0.117, 2.96, 17.24], [7.186, 9.444, 6.97], [0.028, 4.547, 12.833], [3.732, 9.916, 24.464], [8.963, 4.592, 19.165], [7.114, 5.386, 19.093], [8.968, 2.269, 22.462], [7.228, 7.476, 24.418], [7.234, 9.918, 24.466], [5.479, 3.517, 24.046], [5.44, 2.401, 20.38], [7.23, 0.858, 22.941], [9.947, 1.654, 14.805], [2.009, 4.61, 17.826], [3.729, 2.223, 24.413], [-0.006, -0.176, 19.29], [3.734, 6.103, 22.94], [8.981, -0.261, 22.652], [0.211, 1.192, 20.775], [3.728, 4.666, 24.472], [0.064, 8.166, 16.455], [1.974, 2.263, 22.461], [0.234, 4.662, 24.476], [8.976, 7.517, 22.461], [5.483, -0.26, 22.649], [7.226, 1.126, 20.711], [5.932, 4.921, 14.316], [0.511, 3.552, 20.154], [2.233, 2.537, 20.398], [9.033, 1.575, 18.824], [6.991, 3.64, 20.187], [5.483, 8.768, 24.038], [5.477, 2.266, 22.458], [2.185, 2.921, 16.813], [7.229, 4.667, 24.476], [7.335, 0.209, 18.768], [5.394, 1.299, 18.652], [0.224, 2.22, 24.417], [8.978, 3.517, 24.051], [1.778, 6.346, 16.488], [5.482, 4.987, 22.656], [3.72, 0.995, 20.767], [7.231, 6.106, 22.946], [3.853, 3.596, 20.316], [1.465, 6.955, 18.434], [1.985, 8.765, 24.039], [0.235, 6.1, 22.944], [5.246, 7.656, 20.428], [8.754, 9.489, 19.281], [1.99, 7.512, 22.454], [7.223, 2.224, 24.419], [3.738, 7.473, 24.412], [8.982, 4.99, 22.664], [1.936, 7.559, 20.348], [3.731, 0.854, 22.939], [0.364, 5.178, 18.984], [0.483, 6.136, 20.726], [3.706, 6.44, 20.844], [5.895, 9.288, 19.281], [0.239, 7.471, 24.411], [4.452, 9.547, 17.096], [1.982, 4.985, 22.654], [8.982, 8.769, 24.044], [10.21, 5.615, 16.825], [6.911, 6.407, 20.758], [0.232, 9.912, 24.47], [9.016, 2.779, 20.377], [3.798, -0.063, 18.897], [2.538, 1.775, 18.51], [1.979, -0.263, 22.65], [0.23, 0.852, 22.943], [1.98, 3.516, 24.046], [0.731, 9.051, 20.487], [5.484, 7.515, 22.454], [5.495, 0.96, 15.771], [5.817, 8.219, 17.277], [3.652, 5.795, 16.162], [7.163, 9.441, 16.936], [6.572, 6.664, 13.7], [5.189, 1.682, 13.635], [4.19, 3.102, 16.214], [1.412, 9.541, 16.262], [10.174, 0.069, 17.074], [5.127, 4.736, 16.022], [1.611, 3.933, 15.088], [5.545, 8.087, 13.484], [7.948, 6.948, 17.919], [9.402, 1.704, 16.655], [9.071, 7.036, 16.477], [0.75, 9.85, 14.413], [2.576, 8.2, 15.94], [6.336, 4.528, 17.383], [1.93, 1.088, 15.64], [3.542, 8.846, 20.044], [5.439, 6.785, 18.586], [8.222, 6.891, 14.887], [5.883, 7.038, 15.841], [3.317, 7.317, 12.505], [4.814, 3.598, 11.703]]}, "run_times": ["melt and quench of 2 cells with the learned potential PET-MAD, 64 runs (169 atoms): 2,205 to 4,944 s each on 4 vCPUs (AMD EPYC, Intel Xeon).", "r²SCAN relaxation, 128 runs (169 atoms): 111 to 1,099 s each on 16 vCPUs (AMD EPYC, Intel Xeon).", "HSE06 single point, 4 runs (169 atoms): 455 to 618 s each on 16 vCPUs (AMD EPYC)."]}